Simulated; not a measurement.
{"formula": "HgZnSe2", "space_group": "Pmn2_1", "property": "Seebeck coefficient against doping and temperature", "of": {"carriers": "electrons"}, "method": {"name": "Boltzmann equation at a constant relaxation time, on HSE06's bands with spin–orbit coupling, as our own script fitted them to its levels and r²SCAN's", "program": "The DFT code and BoltzTraP2 26.3.1", "known_error": "In our tests on 16 doped crystals with gaps under 1 eV in r²SCAN, it missed 66 measured coefficients by 20 μV/K in the median, and nine in ten by under 70."}, "notes": ["BoltzTraP2 interpolated the bands from 153 k-points that symmetry leaves distinct, and misses further points near the edges by about 1 meV.", "Each mass is that of one parabolic band with as many electrons and the same conductivity or Seebeck coefficient.", "The values without an axis are for grains of all orientations side by side.", "While one sign of carrier conducts, the coefficient depends on how the relaxation time changes with energy, and not on its length. The second set of values has scattering in proportion to the density of states, which in doped crystals missed measurements by more, nearly always falling short, and sometimes had the wrong sign.", "The highest power factor is sought among the dopings of 10¹⁷ to 10²¹ per cm³ that give the coefficient the carriers' own sign, and leave the Fermi level within 0.5 eV of the gap.", "Doping only moves the Fermi level in the static crystal's bands, which is crude at 10²¹ per cm³. Phonon drag and polarons are left out, and whether the crystal can be so doped or so heated isn't calculated."], "caution": "Some of these results are doubtful; see the notes after them.", "structure": {"cell": {"a": 4.126, "b": 7.275, "c": 6.785}, "sites": [["Hg", "2a", 0, 0.0999, 0], ["Zn", "2a", 0, 0.4208, 0.4967], ["Se", "2a", 0, 0.1036, 0.6089], ["Se", "2a", 0, 0.4406, 0.134]], "relaxed_in": "r²SCAN+rVV10", "starting_structure": "a calculated one from the Alexandria database"}, "values": {"net_doping_per_cm3": [1e+18, 1e+19, 1e+20, 1e+21], "seebeck_coefficient_microvolt_per_K": {"300 K": [-185, -59, null, null], "600 K": [-274, -112, null, null], "900 K": [-329, -156, null, null]}, "seebeck_coefficient_with_scattering_by_density_of_states_microvolt_per_K": {"300 K": [-136, -27, null, null], "600 K": [-214, -60, null, null], "900 K": [-265, -94, null, null]}, "seebeck_coefficient_by_axis_microvolt_per_K": {"a": {"300 K": [-184, -58, null, null], "600 K": [-272, -110, null, null], "900 K": [-325, -154, null, null]}, "b": {"300 K": [-186, -60, null, null], "600 K": [-275, -113, null, null], "900 K": [-332, -158, null, null]}, "c": {"300 K": [-186, -59, null, null], "600 K": [-274, -112, null, null], "900 K": [-330, -156, null, null]}}, "conductivity_over_relaxation_time_1e18_per_ohm_m_s": {"300 K": [0.31, 2.5, null, null], "600 K": [0.28, 2.4, null, null], "900 K": [0.25, 2.3, null, null]}, "conductivity_over_relaxation_time_by_axis_1e18_per_ohm_m_s": {"a": {"300 K": [0.33, 2.7, null, null], "600 K": [0.3, 2.5, null, null], "900 K": [0.27, 2.4, null, null]}, "b": {"300 K": [0.3, 2.5, null, null], "600 K": [0.27, 2.4, null, null], "900 K": [0.25, 2.2, null, null]}, "c": {"300 K": [0.29, 2.4, null, null], "600 K": [0.26, 2.3, null, null], "900 K": [0.24, 2.1, null, null]}}, "undoped_seebeck_coefficient_microvolt_per_K": {"600 K": -493, "900 K": -349}, "undoped_seebeck_coefficient_with_scattering_by_density_of_states_microvolt_per_K": {"600 K": -680, "900 K": -452}, "undoped_seebeck_coefficient_by_axis_microvolt_per_K": {"a": {"600 K": -297, "900 K": -229}, "b": {"600 K": -635, "900 K": -439}, "c": {"600 K": -625, "900 K": -416}}, "undoped_conductivity_over_relaxation_time_1e18_per_ohm_m_s": {"600 K": 0.0011, "900 K": 0.029}, "undoped_conductivity_over_relaxation_time_by_axis_1e18_per_ohm_m_s": {"a": {"600 K": 0.0014, "900 K": 0.035}, "b": {"600 K": 0.001, "900 K": 0.027}, "c": {"600 K": 0.00099, "900 K": 0.026}}, "undoped_carriers_of_each_sign_per_cm3": {"600 K": 3500000000000000.0, "900 K": 1e+17}, "fermi_level_above_the_conduction_band_bottom_eV": {"300 K": [0.03, 0.17, null, null], "600 K": [-0.03, 0.16, null, null], "900 K": [-0.1, 0.13, null, null]}, "conductivity_mass_in_electron_masses": {"300 K": [0.092, 0.11, null, null], "600 K": [0.1, 0.12, null, null], "900 K": [0.11, 0.13, null, null]}, "seebeck_mass_in_electron_masses": {"300 K": [0.084, 0.093, null, null], "600 K": [0.089, 0.096, null, null], "900 K": [0.094, 0.1, null, null]}, "highest_power_factor_over_relaxation_time_1e10_W_per_m_K2_s": {"300 K": 1.1, "600 K": 3.1, "900 K": 5.5}, "doping_at_that_power_factor_per_cm3": {"300 K": 2e+18, "600 K": 7e+18, "900 K": 1e+19}, "seebeck_coefficient_at_that_power_factor_microvolt_per_K": {"300 K": -135, "600 K": -134, "900 K": -132}, "gap_of_these_bands_eV": 0.81}, "ground_state": {"method": "r²SCAN+rVV10", "program": "dft", "energy_above_hull_meV_per_atom": 33, "magnetic_order": "none"}, "notes_on_the_results": {"notes": ["The bands are r²SCAN's, corrected by a fit to HSE06's own levels at 40 k-points. Near the edges the fit misses a point that is left out of it by about 4 meV, on average.", "The bands have a gap of 0.81 eV, against a gap of 0.32 eV in r²SCAN with spin–orbit coupling. HSE06 was made self-consistent on a thin k-mesh, which can widen a narrow gap by about 0.05 eV.", "Within 0.3 eV of their bottom, the conduction bands have minima at Γ (one valley).", "The undoped values hang on the gap, and the coefficient above all on the assumption that electrons and holes have the same relaxation time. At 600 K they hold only for a perfect crystal, since a real one's defects can outnumber so few carriers. At 300 K the gap is too wide for the sums to give them.", "A null Seebeck coefficient at one doping is where the Fermi level would lie over 0.5 eV beyond the gap, which wasn't calculated.", "The remaining notes are on the crystal's structure and ground state.", "Another structure of this formula, one from Alexandria in space group I-42d, lies 17 meV per atom below the crystal.", "In r²SCAN+rVV10, a gap as narrow as this crystal's is often half the real one, or less."]}, "run_times": {"this_property": ["r²SCAN single point, 2 runs (8 atoms): 9 s (48 k-points) and 26 s (180 k-points) on 4 vCPUs (AMD EPYC).", "r²SCAN single point with band energies (8 atoms, 120 k-points, bands at 142 k-points): 21 s on 16 vCPUs (AMD EPYC).", "r²SCAN single point with band energies (8 atoms, 120 k-points, bands at 4 k-points): 10 s on 4 vCPUs (AMD EPYC).", "r²SCAN+SOC single point with band energies, 6 runs (8 atoms, 90 k-points): from 19 s (bands at 23 k-points) to 49 s (bands at 58 k-points) on 16 vCPUs (Intel Xeon), summing to 3.1 min.", "Gaussian-process model of a hybrid's correction to the bands, 3 runs: 1 to 2 s each on 4 vCPUs (AMD EPYC), summing to 4 s.", "HSE06+SOC single point with band energies, 2 runs (8 atoms, 24 k-points, light settings): 3.1 min (bands at 12 k-points) and 4.1 min (bands at 18 k-points) on 16 vCPUs (Intel Xeon).", "BoltzTraP2, band interpolation and Boltzmann transport (8 atoms, 10 bands, 153 irreducible k-points): 8 s on 4 vCPUs (AMD EPYC).", "BoltzTraP2, band interpolation and search for valleys (8 atoms, 10 bands, 153 irreducible k-points): 8 s on 4 vCPUs (AMD EPYC).", "Together these used 2.9 vCPU-hours."]}}